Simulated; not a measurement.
{"material": "amorphous Al₀.₆Ga₀.₄O₁.₂₉N₀.₁₄ on 4H-SiC", "family": "amorphous insulators on GaN and silicon carbide", "design": {"channel": "4H-SiC", "host": "Al", "guest": "Ga", "share": 0.4, "nitrogen": 0.1}, "what": "band alignment of amorphous Al₀.₆Ga₀.₄O₁.₂₉N₀.₁₄ on 4H-SiC(0001)", "method": "The line-up is the mean of 10 stacks in r²SCAN, and the insulator's edges are the median of 6 vibrating cells in dielectric-dependent PBE0. All were quenched with the learned potential PET-MAD. The channel's edges are HSE06's, with spin–orbit coupling. The code is our DFT code, but for the channel's lattice and spin–orbit shift and the permittivity, which are VASP's. The interfaces are abrupt, with no interlayer. A stack has a gap if r²SCAN gives it over 0.3 eV at its one k-point. The others are averaged in, and the barriers are unsound if they are the majority. The optical permittivity is from r²SCAN in VASP.", "check_against_measurements": {"summary": "Barriers for holes were compared with 18 photoemission values from three groups, mostly of simple oxides on GaN. A change of insulator within one group's values was 0.63 eV off, against 1.03 eV for predicting no change, but among the metal oxides alone it was hardly better than predicting no change. Barriers for electrons failed the same check (1.6 eV off, no better than no change), and oxynitrides, the interface's own dipole and the other properties are unchecked.", "properties": {"barrier for holes": {"bar": "missed, with an error in a change of 0.63 eV, where 0.5 was allowed and predicting no change gives 1.03", "least_change_taken_as_resolved": "0.65 eV"}}, "failed": {"barrier for electrons": "an error in a change of 1.63 eV, against a bar of 0.50 and 1.60 for predicting no change"}}, "known_limit": "Against 12 measured cases on GaN and SiC, ten of this method's conduction edges were within about 0.8 eV, as often high as low. MgO's was about 3 eV too low, and that of an oxide of Al and Ti 1.5 eV too high. So a change in the barrier for electrons between insulators was no better than predicting none.", "caveats": ["By our own rule, a cell is partly crystallised if its cations' strongest Bragg peak is over half a perfect crystal's. Glassy ones have 0.15 to 0.4 of it, and some lie between.", "The hybrid's gaps of these glasses can miss those of real films by about 2 eV either way. Silica's is 9.9 eV against a measured 8.9 (Afanas'ev and Stesmans, 2000), and MgO's barriers on GaN are 2.3 eV for holes and 0.1 for electrons, against a measured 1.2 and 2.8 (Supardan and colleagues, 2019)."], "against_photoemission": "This very pair wasn't compared. In the check's Al₂O₃ on 4H-SiC, the insulator's conduction edge over the channel's valence edge is 0.82 eV below one group's measured value, and the barrier for holes is 0.71 eV above one group's measured value. Nitrogen moves the valence edge, and this design may miss by another amount.", "percent_of_stacks_with_a_gap": 100.0, "channel_gap_ev": 3.137, "values": {"electron_barrier_ev": -0.086, "hole_barrier_ev": 2.513, "insulator_gap_ev": 5.564, "density_g_cm3": 3.603, "optical_permittivity": 3.002}, "standard_errors_of_sampling": {"electron_barrier_ev": 0.138, "hole_barrier_ev": 0.176, "insulator_gap_ev": 0.117, "density_g_cm3": 0.044, "optical_permittivity": 0.034}, "partly_crystallised_but_counted_with_the_rest": {"stacks": "0 of 10", "cells_of_the_glass": "0 of 6"}, "definitions": "The barrier for holes is the channel's valence edge less the insulator's, and that for electrons is the insulator's conduction edge less the channel's. By our own rule, the glass's valence edge passes over one filled level for every 20 anions, which in oxides usually puts it 0.2 to 0.7 eV under the highest, and with nitrogen can put it further. Its conduction edge passes over up to as many empty levels that are spread over fewer than ten atoms.", "run_times": ["r²SCAN and HSE06 on the channel's crystal in our DFT code (8 atoms): 8 s on 16 vCPUs (Intel Xeon).", "melt, quench and vibrations of the glass with PET-MAD, 6 runs (126 atoms): 2,597 to 2,928 s each on 4 vCPUs (AMD EPYC).", "r²SCAN relaxation of the glass in our DFT code, 6 runs (126 atoms): 178 to 878 s each on 16 vCPUs (AMD EPYC, Intel Xeon).", "levels of the glass in our DFT code, once with HSE06 and twice with dielectric-dependent PBE0, 6 runs (126 atoms): 267 to 640 s each on 16 vCPUs (AMD EPYC, Intel Xeon).", "melt and quench of the insulator on the channel with PET-MAD, 10 runs (296 atoms): 1,294 to 2,196 s each on 16 vCPUs (AMD EPYC).", "r²SCAN relaxation of the stack in our DFT code, 10 runs (392 atoms): 162 to 432 s each on 16 vCPUs (AMD EPYC, Intel Xeon)."]}